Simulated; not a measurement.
{"formula": "Ag3F5", "space_group": "C2/m", "property": "electric field gradients and quadrupole couplings", "method": {"name": "r²SCAN", "program": "dft", "known_error": "In our tests on 74 crystals, none a known magnet or with a U, 83 quadrupole couplings lay typically 10% from the measured ones, but small ones can be far off, and in four salts with nearly degenerate d orbitals Fe's Mössbauer splittings were mostly 1.6 to 3 times too large."}, "notes": ["The gradients are for atoms at rest. Vzz is the tensor's principal value of largest size. A site's number counts its element's sites in the structure's order.", "The gradients are those of the magnetic state, whose order, uneven filling of the orbitals or slight distortion can give a site a gradient or an asymmetry that the structure's symmetry forbids. Where it makes a site's atoms differ, the largest is given.", "The remaining notes are on the crystal's structure and ground state.", "Without a U, r²SCAN can turn an insulating oxide or halide with moments into a metal.", "r²SCAN can give a metal moments that are too large, or that the real one lacks, and can choose the wrong order."], "caution": "Some of these results are doubtful; see the notes after them.", "values": {"sites": {"Ag1": {"Vzz_1e21_V_per_m2": -14.7, "asymmetry": 0.13, "Vzz_axis": "at 87° to its shortest bond (to F)"}, "Ag2": {"Vzz_1e21_V_per_m2": 5.53, "asymmetry": 0.52, "Vzz_axis": "at 65° to its shortest bond (to F)"}, "Ag3": {"Vzz_1e21_V_per_m2": -6.13, "asymmetry": 0.57, "Vzz_axis": "along b"}, "Ag4": {"Vzz_1e21_V_per_m2": -6.48, "asymmetry": 0.92, "Vzz_axis": "at 84° to its shortest bond (to F)"}, "F1": {"Vzz_1e21_V_per_m2": -6.24, "asymmetry": 0.26}, "F2": {"Vzz_1e21_V_per_m2": 8.75, "asymmetry": 0.83}, "F3": {"Vzz_1e21_V_per_m2": 13.8, "asymmetry": 0.24}}}, "structure": {"cell": {"a": 6.944, "b": 10.991, "c": 6.699, "beta": 111.17}, "sites": [["Ag", "2a", 0, 0, 0], ["Ag", "2d", 0, 0.5, 0.5], ["Ag", "4g", 0, 0.3266, 0], ["Ag", "4h", 0, 0.1618, 0.5], ["F", "4i", 0.1456, 0, 0.4042], ["F", "8j", 0.0766, 0.322, 0.3353], ["F", "8j", 0.1812, 0.134, 0.939]], "relaxed_in": "r²SCAN", "starting_structure": "a calculated one from the Alexandria database"}, "ground_state": {"method": "r²SCAN", "program": "dft", "energy_above_hull_meV_per_atom": 17, "magnetic_order": "ferrimagnetic", "kind_of_order_is_decided_in_this_method": false}, "notes_on_the_results": {"notes": ["By Löwdin's projections, Ag1's d orbitals hold 9.36 electrons, and dxy + dx²−y² − (dxz + dyz)/2 − dz² is −0.55, with z along the axis of Vzz; Ag3's d orbitals hold 9.47 electrons, and dxy + dx²−y² − (dxz + dyz)/2 − dz² is −0.42, with z along the axis of Vzz; Ag4's d orbitals hold 9.62 electrons, and dxy + dx²−y² − (dxz + dyz)/2 − dz² is −0.32, with z along the axis of Vzz. These counts move charge from anions to cations, so they compare only between sites with like neighbours, and to about 0.03 electron. A positive imbalance makes Vzz more positive, but uneven p orbitals, which aren't counted, often outweigh it.", "At F1, F2 and F3, a coarser mesh of k-points may change the gradient by up to a quarter, or by 0.04 × 10²¹ V/m² where it is small.", "Where the asymmetry is near 1, Vzz's sign and axis say little.", "The remaining notes are on the crystal's structure and ground state.", "The magnetic order is undecided, since the lowest states are too close to rank with confidence."]}, "run_times": {"this_property": ["r²SCAN single point with electric field gradients, 2 runs (16 atoms, spin-polarised): 82 s (392 k-points) and 2.2 min (756 k-points) on 16 vCPUs (AMD EPYC).", "r²SCAN single point (16 atoms, 448 k-points, spin-polarised): 2.0 min on 16 vCPUs (AMD EPYC).", "Together these used 89 vCPU-minutes."]}}